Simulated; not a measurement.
{"formula": "BaZn2Si2O7", "space_group": "Cmcm", "property": "point defect", "of": {"defect": "F on O's site", "site": ["O", "16h", 0.1317, 0.3104, 0.5445]}, "method": {"name": "r²SCAN supercell at one k-point, searched from several starting structures in PBEsol, corrected for its size, and set against HSE06's band edges", "program": "VASP 6.6.1, with our DFT code for the band edges and the permittivity, and pydefect 0.10.1 for the correction", "known_error": "Twenty donors' levels were 0.15 eV from measured ones on average, but the seven deeper than 0.1 eV were 0.4 off and the worst 1.4; formation energies were 0.5 eV off for Schottky and Frenkel pairs, nearly all in halides, and a like calculation of neutral oxygen vacancies was 0.8 eV off."}, "notes": ["Charges from +1 to −1 were calculated, in a supercell of 72 atoms whose images lie 10.1 Å apart. There, at one mean-value k-point, away from Γ, VASP relaxed twelve defect structures with PBEsol, and then, with r²SCAN, the best at each charge that the defect held. A relaxation stops, often at its first step in the second functional, once it is predicted to gain under 4 meV more in the first or 8 meV in the second, and that gain is counted. One that runs out of steps may have up to 50 meV left. The size correction (after Kumagai and Oba) uses a static permittivity of 8.1 to 10.4 by axis. Of three sites it is on the one that is lowest at a charge of +1, by 0.54 and 1.29 eV in PBEsol. Its other charges were started only there, and on another site its levels may differ.", "The remaining notes are on the crystal's structure and ground state.", "The gap in r²SCAN is typically 20 to 30% too narrow, by our tests."], "caution": "Some of these results are doubtful; see the notes after them.", "values": {"host_band_gap_eV": 5.27, "stable_charges": [1, -1], "transition_levels": [{"charges": "+1/-1", "above_valence_band_eV": 4.4, "below_conduction_band_eV": 0.87}], "formation_energy_with_fermi_level_at_valence_band_top_eV": {"+1": -2.31, "-1": 6.49}, "formation_energy_with_fermi_level_in_mid_gap_eV": 0.32, "growth_for_these_energies": {"favours_the_defect": "most", "chemical_potentials_from_elements_at_0_K_eV": {"F": -4.33, "O": -3.38}, "in_equilibrium_with": ["elemental Zn", "solid Zn₂SiO₄ from the Materials Project", "solid BaZnSi₃O₈ (structure by analogy)", "solid BaF₂ from the Materials Project"]}}, "structure": {"cell": {"a": 12.96, "b": 7.838, "c": 6.625}, "sites": [["Ba", "4c", 0, 0.2335, 0.25], ["Zn", "8e", 0.2747, 0, 0], ["Si", "8g", 0.1187, 0.7962, 0.25], ["O", "4c", 0, 0.881, 0.25], ["O", "8g", 0.1929, 0.9663, 0.25], ["O", "16h", 0.1317, 0.3104, 0.5445]], "relaxed_in": "r²SCAN", "starting_structure": "a calculated one from the Materials Project"}, "ground_state": {"method": "r²SCAN", "program": "our DFT code", "energy_above_hull_meV_per_atom": 0, "magnetic_order": "none"}, "notes_on_the_results": {"notes": ["Aligned by the mean electrostatic potential, HSE06's valence-band top lies 0.90 eV below r²SCAN's, and its conduction-band bottom 0.37 eV above r²SCAN's, whose gap is 4.00 eV with the supercell's settings. Unless it is said below, a deep level stays put while those edges move, so its depth changes by that edge's shift.", "The level (+1/−1) takes more than one electron at once (negative U), and there the charge 0 lies 0.47 eV higher with its electron self-trapped (and its self-interaction taken out).", "At a charge of +1, it has 1 Si at 1.64 Å, where O had 1 Si at 1.61 Å and 1 Zn at 1.94 Å (of which 1 Zn is now 2.52 Å away). At a charge of −1, it has 2 Ba at 2.55 to 2.70 Å, 2 Si at 2.60 to 2.70 Å, 5 O at 2.60 to 3.08 Å and 2 Zn at 2.75 to 3.02 Å, where O had 1 Si at 1.61 Å, 1 Zn at 1.94 Å, 1 O at 2.65 Å and 1 Ba at 2.66 Å, and lies 2.1 Å off the site.", "The following capture's numbers are only for information, and aren't settled, since one of its two states is never stable. At a charge of 0 the defect can capture a hole from the valence-band top, which frees 4.87 eV. The atoms then move, by 5.8 amu^½ Å in mass-weighted distance, and give 1.80 eV to phonons, so the emission peaks at 3.07 eV. Of that relaxation, 0.43 eV is the correction for the cell's size, mostly for the ions' polarisation beyond it. The motion and its forces are only those within the cell. By the forces that set off that motion, the phonons' mean energy is 51 meV, and so the Huang–Rhys factor is 35. That makes the band 0.72 eV wide at half its height in the cold, and 0.82 eV at 300 K. The two states' parabolas cross 1.3 eV up, which is the classical barrier to capture without light. Any error in HSE06's gap passes into these energies. This capture is at the level (+1/0), 4.87 eV above the valence-band top and 0.39 eV below the conduction-band bottom. That isn't among the levels above, since the state at a charge of 0 misses being stable by 0.47 eV where it comes nearest. In that state the electron traps itself. 45% of its orbital is on one Zn, with 23% in all on two O nearby. The Zn's 4 bonds to O, of 1.89 to 2.26 Å, lengthen by between 0.09 and 0.34 Å. The Zn moves 0.43 Å relative to those neighbours.", "With the Fermi level at the valence-band top, the formation energy is 2.56 eV at a charge of 0. By these runs that charge is never stable.", "F₂ and O₂ are taken as no richer than at 1000 K and 1 bar, and all else is at 0 K. With the Fermi level less than 2.31 eV above the valence-band top its energy is below zero, so it would form until it had pushed the Fermi level back.", "At a charge of −1 it has moved so far that it is really an interstitial beside a vacancy. Only the nearest neighbours are listed, so longer bonds may be left out. HSE06 often makes so wide a gap too narrow, by a few tenths of an eV or, in the widest, by over 2 eV, so levels may lie further from one edge or both than is given, and one just inside the true gap may be missed. The edges' error also passes into the formation energies of charged states, and of those with a shallow or localised carrier.", "The remaining notes are on the crystal's structure and ground state.", "The crystal's relaxation began in space group Cmc2_1 with 24 atoms in the primitive cell, and ended within 0.03 Å of the higher symmetry of space group Cmcm."]}, "run_times": {"this_property": ["Our DFT code, r²SCAN single point (24 atoms, 36 k-points): 12 s on 4 vCPUs (AMD EPYC).", "Our DFT code, HSE06 single point with band energies (24 atoms, 3×3×3 k-mesh, bands at 1 k-point): 62 s on 16 vCPUs (AMD EPYC).", "Our DFT code, r²SCAN single point with band energies (24 atoms, 64 k-points, bands at 4 k-points): 19 s on 4 vCPUs (AMD EPYC).", "Our DFT code, r²SCAN DFPT Γ-point phonons, permittivity and Born charges with their ground state (24 atoms, 36 k-points, further k-points of its own for the field's response): 44 s on 16 vCPUs (AMD EPYC).", "pydefect, finite-size charge corrections, 14 runs: 2 to 4 s each on 4 vCPUs (AMD EPYC), summing to 41 s.", "Its runs, timed or not, include those on the perfect crystal, and any on an element, but not those behind its hull of competing phases."]}}